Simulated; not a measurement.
{"formula": "C13H28N2O13", "space_group": "P1", "property": "relaxed structure and formation energy", "method": {"name": "r²SCAN+rVV10", "program": "dft", "known_error": "On molecular and organic crystals with hydrogen in our tests, none with a Hubbard U, it put 14 formation energies 0.1 eV per atom below their measured enthalpies, and made volumes 5% too small, on average. Its competing phases and elements may have used any of our builds. Put on one zero, their energies agreed within 0.13 meV per atom in nine of ten, but about one magnetic run in fifty ended in another state."}, "notes": ["The hull is built from a list of measured and predicted phases of these elements, in the same method. Most of those were relaxed by a learned potential and then loosely by DFT, which in a few left the potential's cell as it was.", "The formation energy leaves out zero-point energy, which matters with so much hydrogen, and in our tests those of compounds rich in N–H bonds lay 0.06 to 0.19 eV per atom below their measured enthalpies.", "The cohesive energy is relative to free atoms, and not to free molecules.", "An organic compound can lie far above the hull and still keep, since its bonds change only over high barriers.", "The groups are judged by their atoms' distances, and leave out bonds to metals.", "A label such as C1 counts that element's sites, in the structure's order.", "The formation energy is relative to graphite, H₂ molecules, O₂ molecules and N₂ molecules.", "Our list of phases has no other structure of this formula, so none was compared.", "In a crystal of molecules, the gap in r²SCAN+rVV10 was typically 35 to 45% narrower than by G₀W₀ in our tests."], "structure": {"cell": {"a": 4.646, "b": 7.429, "c": 12.923, "alpha": 87.67, "beta": 86.57, "gamma": 77.29}, "sites": [["C", "1a", 0, 0, 0], ["C", "1a", 0.0086, 0.8509, 0.3968], ["C", "1a", 0.0381, 0.6022, 0.5373], ["C", "1a", 0.1437, 0.7053, 0.2337], ["C", "1a", 0.1647, 0.8408, 0.0645], ["C", "1a", 0.182, 0.5116, 0.1917], ["C", "1a", 0.1971, 0.6559, 0.0134], ["C", "1a", 0.3518, 0.5046, 0.0866], ["C", "1a", 0.5409, 0.2239, 0.7267], ["C", "1a", 0.7207, 0.0969, 0.5582], ["C", "1a", 0.8332, 0.1774, 0.4568], ["C", "1a", 0.8533, 0.0481, 0.3672], ["C", "1a", 0.8791, 0.7914, 0.5004], ["H", "1a", -0.0261, 0.068, 0.2189], ["H", "1a", 0.0578, 0.1965, 0.4683], ["H", "1a", 0.0386, 0.5049, 0.4763], ["H", "1a", 0.0703, 0.6879, 0.771], ["H", "1a", 0.1292, 0.0149, 0.9275], ["H", "1a", 0.2202, 0.2838, 0.2752], ["H", "1a", 0.2113, 0.2814, 0.0472], ["H", "1a", 0.2461, 0.8438, 0.4021], ["H", "1a", 0.3391, 0.9214, 0.724], ["H", "1a", 0.3349, 0.6553, 0.9412], ["H", "1a", 0.3619, 0.7341, 0.2473], ["H", "1a", 0.3716, 0.7365, 0.6639], ["H", "1a", 0.3854, 0.8625, 0.0797], ["H", "1a", 0.4666, 0.5054, 0.5244], ["H", "1a", 0.4758, 0.3237, 0.8727], ["H", "1a", 0.4891, 0.0878, 0.5529], ["H", "1a", 0.5722, 0.5278, 0.0976], ["H", "1a", 0.5702, 0.3606, 0.3659], ["H", "1a", 0.6283, 0.0449, 0.346], ["H", "1a", 0.6465, 0.7878, 0.4918], ["H", "1a", 0.7284, 0.6938, 0.7689], ["H", "1a", 0.7386, 0.2256, 0.054], ["H", "1a", 0.7887, 0.3673, 0.8043], ["H", "1a", 0.7888, 0.9717, 0.9804], ["H", "1a", 0.9045, 0.6215, 0.9179], ["H", "1a", 0.9467, 0.2221, 0.6577], ["H", "1a", 0.9199, 0.5611, 0.6069], ["H", "1a", 0.9611, 0.4859, 0.1835], ["O", "1a", -0.0036, 0.8381, 0.161], ["O", "1a", 0.0027, 0.125, 0.2834], ["O", "1a", 0.3086, 0.1654, 0.7263], ["O", "1a", 0.3316, 0.6062, 0.5607], ["O", "1a", 0.3367, 0.3784, 0.2622], ["O", "1a", 0.3784, 0.7867, 0.7328], ["O", "1a", 0.3952, 0.3295, 0.0404], ["O", "1a", 0.6482, 0.3516, 0.4354], ["O", "1a", 0.8991, 0.9182, 0.5779], ["O", "1a", 0.9172, 0.6203, 0.7932], ["O", "1a", 0.9179, 0.6225, 0.9943], ["O", "1a", 0.9497, 0.1643, 0.0578], ["O", "1a", 0.967, 0.7197, 0.3245], ["N", "1a", 0.614, 0.3057, 0.8088], ["N", "1a", 0.7385, 0.2105, 0.6425]], "relaxed_in": "r²SCAN+rVV10", "before_relaxation": {"source": "a measured one from the Crystallography Open Database", "space_group": "P1", "cell": {"a": 4.738, "b": 7.528, "c": 13.104, "alpha": 87.84, "beta": 86.11, "gamma": 77.18}, "sites": [["C", "1a", 0, 0, 0], ["C", "1a", 0.0115, 0.8603, 0.3937], ["C", "1a", 0.039, 0.615, 0.532], ["C", "1a", 0.1477, 0.7137, 0.2317], ["C", "1a", 0.167, 0.8458, 0.0632], ["C", "1a", 0.1833, 0.5232, 0.1902], ["C", "1a", 0.2048, 0.6602, 0.0144], ["C", "1a", 0.3541, 0.5137, 0.087], ["C", "1a", 0.537, 0.2291, 0.7208], ["C", "1a", 0.7218, 0.104, 0.5533], ["C", "1a", 0.8351, 0.1825, 0.4544], ["C", "1a", 0.8581, 0.0557, 0.3651], ["C", "1a", 0.8834, 0.8021, 0.4955], ["H", "1a", 0.0265, 0.0581, 0.225], ["H", "1a", 0.0333, 0.2027, 0.4641], ["H", "1a", 0.0423, 0.5245, 0.4787], ["H", "1a", 0.0635, 0.7018, 0.7777], ["H", "1a", 0.1092, 0.0111, 0.9337], ["H", "1a", 0.2133, 0.3115, 0.2757], ["H", "1a", 0.2239, 0.3057, 0.0548], ["H", "1a", 0.2235, 0.8537, 0.3985], ["H", "1a", 0.3193, 0.9123, 0.7378], ["H", "1a", 0.3249, 0.6582, 0.9485], ["H", "1a", 0.3415, 0.7378, 0.2446], ["H", "1a", 0.3579, 0.7636, 0.6578], ["H", "1a", 0.3626, 0.8687, 0.0745], ["H", "1a", 0.4757, 0.5188, 0.5358], ["H", "1a", 0.4896, 0.3198, 0.8576], ["H", "1a", 0.5163, 0.0942, 0.5474], ["H", "1a", 0.5481, 0.5392, 0.0982], ["H", "1a", 0.5771, 0.3553, 0.3687], ["H", "1a", 0.6582, 0.0555, 0.3448], ["H", "1a", 0.6752, 0.8003, 0.4881], ["H", "1a", 0.7136, 0.7231, 0.7771], ["H", "1a", 0.7632, 0.2254, 0.0561], ["H", "1a", 0.7707, 0.3443, 0.8008], ["H", "1a", 0.8095, 0.9756, 0.9858], ["H", "1a", 0.8994, 0.6261, 0.9259], ["H", "1a", 0.921, 0.2277, 0.6561], ["H", "1a", 0.9352, 0.5778, 0.5946], ["H", "1a", 0.9875, 0.4981, 0.1816], ["O", "1a", 0.0035, 0.8449, 0.16], ["O", "1a", 0.0072, 0.1321, 0.2824], ["O", "1a", 0.3075, 0.1759, 0.718], ["O", "1a", 0.328, 0.62, 0.5543], ["O", "1a", 0.3364, 0.3927, 0.2613], ["O", "1a", 0.3645, 0.7938, 0.7303], ["O", "1a", 0.4042, 0.3376, 0.0422], ["O", "1a", 0.6489, 0.355, 0.4338], ["O", "1a", 0.8988, 0.9266, 0.5728], ["O", "1a", 0.9003, 0.6305, 0.7952], ["O", "1a", 0.9296, 0.6252, 0.9961], ["O", "1a", 0.9605, 0.1668, 0.0539], ["O", "1a", 0.9715, 0.7305, 0.3216], ["N", "1a", 0.607, 0.3069, 0.802], ["N", "1a", 0.7364, 0.2152, 0.6381]]}}, "values": {"formation_energy_eV_per_atom": -0.593, "energy_above_hull_meV_per_atom": 182, "cohesive_energy_eV_per_atom": 4.38, "band_gap_eV": 5.7, "gap_is_direct": false, "least_direct_gap_eV": 5.87, "density_g_per_cm3": 1.61, "volume_Å3_per_atom": 7.75, "magnetic_order": "none", "covalent_groups_of_non_metals_per_formula_unit": {"C13H24N2O11": 1, "H2O": 2}, "dimensions_of_bonding": 0, "is_polar": true, "nearest_neighbours_Å": {"H–O": 0.98, "H–N": 1.01, "C–H": 1.09, "C–O": 1.25}, "neighbours": {"C1 and C3": "2 H at 1.09 to 1.10 Å (108 to 109° apart), 1 O at 1.42 Å and 1 C at 1.51 Å (O–C–C 109 to 110°)", "C2, C5, C6, C7, C8, C11, C12 and C13": "1 H at 1.09 to 1.10 Å, 1 O at 1.41 to 1.43 Å and 2 C at 1.51 to 1.53 Å", "C4": "1 H at 1.11 Å, 2 O at 1.38 and 1.42 Å and 1 C at 1.53 Å", "C9": "1 O at 1.25 Å and 2 N at 1.34 and 1.37 Å", "C10": "1 H at 1.10 Å, 1 N at 1.42 Å, 1 O at 1.42 Å and 1 C at 1.53 Å", "H1, H4, H9 and H18": "1 O at 0.98 Å, facing 1 O at 1.76 to 1.87 Å (O–H···O 142 to 173°)", "H2, H3, H5, H8, H10, H11, H13, H16, H17, H19, H20, H24, H27 and H28": "1 C at 1.09 to 1.11 Å", "H6, H7, H12, H14, H21, H22 and H25": "1 O at 0.98 to 0.99 Å, facing 1 O at 1.61 to 1.72 Å (O–H···O 165 to 177°)", "H15 and H23": "1 N at 1.01 Å, facing 1 O at 2.09 to 2.18 Å (N–H···O 145 to 151°)", "H26": "1 N at 1.02 Å, facing 1 O at 1.90 Å (N–H···O 156°)", "O1, O9 and O13": "2 C at 1.38 to 1.43 Å (112 to 117° apart)", "O2, O4, O5, O7, O8, O11 and O12": "1 H at 0.98 to 0.99 Å and 1 C at 1.41 to 1.42 Å", "O3": "1 C at 1.25 Å", "O6 and O10": "2 H at 0.98 to 0.99 Å (107° apart)", "N1": "2 H at 1.01 Å (119° apart) and 1 C at 1.34 Å", "N2": "1 H at 1.02 Å and 2 C at 1.37 and 1.42 Å (C–N–C 121°)"}, "lowest_mixture_of_other_formulas": [{"formula": "H2O", "space_group": "R-3", "share_of_atoms": 0.482, "formation_energy_eV_per_atom": -1.067, "structure_is_from": "the Materials Project"}, {"formula": "(NH4)2CO3·H2O", "space_group": "Pnma", "share_of_atoms": 0.304, "formation_energy_eV_per_atom": -0.855, "structure_is_from": "OQMD"}, {"formula": "C", "share_of_atoms": 0.214}], "energy_above_that_mixture_meV_per_atom": 182}, "measured": ["Measured at 130 K: a = 4.738 Å, b = 7.528 Å, c = 13.104 Å, α = 87.84°, β = 86.11° and γ = 77.18° (Acta Crystallographica C, 1997; COD 2006339). The relaxed volume is 4.5% smaller. In the measured cell, the relaxed fractional coordinates put every atom but H within 0.10 Å of its measured place, and every H within 0.28 Å. A measured place of H is often rough, above all where it was found with X-rays, which hardly see H and put it too near the atom that it is bonded to."], "notes_on_the_results": {"notes": ["DFT reaches this structure both by itself and after a learned potential has taken the relaxation's first steps. No distortion of lower symmetry was looked for, except any that an order of spins or orbitals brings, so the crystal may be unstable against one.", "The strongest bonds, judged by their lengths, form separate C₁₃H₂₄O₁₁N₂ and H₂O groups, and the shortest contact between those is H–O at 1.61 Å. Between atoms other than H it is O–O at 2.60 Å.", "No moments survive from a start with parallel spins.", "The band gap is indirect, from the zone-boundary point k = (0.5, 0, 0) to the zone-boundary point k = (0, 0.5, 0.5). The least direct gap lies at the zone-boundary point k = (0, 0.5, 0.5). Here k is in the reciprocal axes of the conventional cell."]}, "run_times": {"relaxation_and_ground_state": ["The learned potential PET-MAD, first guess at the structure, which DFT may not use (56 atoms): 61 s on 4 vCPUs (AMD EPYC).", "r²SCAN+rVV10 single point, 2 runs (56 atoms, 24 k-points, spin-polarised): 17 to 19 s each on 16 vCPUs (AMD EPYC).", "r²SCAN+rVV10 relaxation, 3 runs (56 atoms): from 27 s (18 k-points, 11 steps) to 44 s (24 k-points, 14 steps) on 16 vCPUs (AMD EPYC), summing to 1.7 min.", "r²SCAN+rVV10 single point with band energies, 2 runs (56 atoms, 24 k-points): 25 s (bands at 52 k-points) and 36 s (bands at 108 k-points) on 16 vCPUs (AMD EPYC).", "Together these used 57 vCPU-minutes."]}}